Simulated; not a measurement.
{"formula": "PdCu6Sn", "space_group": "P-6m2", "property": "Bader charges", "method": {"name": "r²SCAN, with Bader's analysis of the density", "program": "our DFT code", "known_error": "In our tests on over 100 crystals, our DFT code's and VASP's mean charges of an element differed by 0.01 e in the median, and by about 0.3 e at most, in perchlorates, where our DFT code's match a calculation with all the electrons."}, "notes": ["A Bader charge is not an oxidation state: in a salt it's usually smaller, and in an alloy it also counts how the atoms share the space.", "Our own script averages the atoms' charges, and gives any maximum of the density on a bond between two like atoms of a non-metal or metalloid to those atoms.", "Electrons between the atoms, as in an electride, count as an atom's unless the density has a maximum there.", "The values leave out spin–orbit coupling."], "values": {"mean_charges_e": {"Pd": -0.42, "Cu": 0.02, "Sn": 0.31}, "mean_basin_volumes_Å3": {"Pd": 16.4, "Cu": 11.9, "Sn": 17.0}}, "structure": {"cell": {"a": 5.315, "c": 4.29}, "sites": [["Pd", "1a", 0, 0, 0], ["Cu", "3j", 0.5088, 0.4912, 0], ["Cu", "3k", 0.8294, 0.1706, 0.5], ["Sn", "1d", "1/3", "2/3", 0.5]], "relaxed_in": "r²SCAN", "starting_structure": "a calculated one from the Alexandria database"}, "ground_state": {"method": "r²SCAN", "program": "our DFT code", "energy_above_hull_meV_per_atom": 96, "magnetic_order": "none"}, "run_times": {"this_property": ["Our DFT code, r²SCAN single point with Bader charges (8 atoms, 1,200 k-points): 36 s on 4 vCPUs (AMD EPYC)."]}}